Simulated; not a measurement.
{"formula": "CoGaBrCl4", "space_group": "P-1", "property": "orbital make-up of the electronic states", "method": {"name": "r²SCAN+U+rVV10 (U = 2.3 eV on Co), with Löwdin's projections of the states", "program": "our DFT code", "known_error": "In our tests on eleven compounds of Cr to Ni, VASP's U, which acts on other orbitals than our DFT code's, gave the d states 1 to 9 points more of the valence edge, in one made the lowest empty state another band's, and moved the d states' centre up by up to 0.4 eV and the anion's p down by up to 0.6 in the five where those were compared, while another choice of orbitals often changes a share by 10 to 60% of itself."}, "notes": ["Our DFT code projects the states on free atoms' orbitals, made orthogonal by Löwdin's method, and our own script averages over energy, so counts and shares are approximate.", "A shell's centre is the mean energy of the middle 80% of its filled states, over all its element's atoms, and its marks are the means around their 10% and 90% points. Its count includes its share of the bonds, so a formally empty shell has one too.", "The U lowers the filled states of the shell that it acts on and raises the empty ones, so these figures depend on its size.", "The shares of the highest filled and the lowest empty state are means over any states that are degenerate with them. Those within 0.3 eV can differ, since a flatter band nearby can outweigh that state.", "The rest of the states lies in shells that aren't named, such as most elements' outer s, or in no orbital, as between the atoms. Most metals' empty p shells aren't projected on, so their neighbours' counts and shares take in part of that weight.", "These states are calculated without spin–orbit coupling, which would split Br 4p.", "The remaining notes are on the crystal's structure and ground state.", "In our tests on five chlorides and bromides, the gap in r²SCAN with a U was up to 1.5 eV too narrow.", "r²SCAN+U+rVV10 can choose the wrong magnetic order, or give one to a crystal that really has none.", "With a U, an order of the d orbitals can distort a crystal far more than it really does."], "caution": "The crystal's structure or ground state is in some doubt; see the notes after the results.", "structure": {"cell": {"a": 6.748, "b": 6.807, "c": 9.732, "alpha": 71.33, "beta": 72.33, "gamma": 62.59}, "sites": [["Co", "2i", 0.0294, 0.4914, 0.1588], ["Ga", "2i", 0.4432, 0.8708, 0.3157], ["Br", "2i", 0.0935, 0.7302, 0.9206], ["Cl", "2i", 0.1827, 0.2649, 0.6788], ["Cl", "2i", 0.2714, 0.7777, 0.5333], ["Cl", "2i", 0.345, 0.2484, 0.2681], ["Cl", "2i", 0.4123, 0.7714, 0.1391]], "relaxed_in": "r²SCAN+U+rVV10 (U = 2.3 eV on Co)", "starting_structure": "a calculated one from the Alexandria database"}, "values": {"filled_shells": {"Co 3d": {"electrons_per_atom": 7.2, "centre_eV": -3.45, "lower_mark_eV": -5.1, "upper_mark_eV": -1.1}, "Ga 4s": {"electrons_per_atom": 0.9, "centre_eV": -8.42, "lower_mark_eV": -15.4, "upper_mark_eV": -5.0}, "Ga 4p": {"electrons_per_atom": 1.5, "centre_eV": null, "lower_mark_eV": null, "upper_mark_eV": -2.3}, "Br 4p": {"electrons_per_atom": 5.5, "centre_eV": -1.71, "lower_mark_eV": -4.0, "upper_mark_eV": -0.3}, "Cl 3p": {"electrons_per_atom": 5.4, "centre_eV": -2.25, "lower_mark_eV": -4.6, "upper_mark_eV": -0.9}}, "shares_within_0.3_eV_of_the_valence_band_top_percent": {"Br 4p": 65, "Cl 3p": 23, "Co 3d": 11, "the rest": 1}, "shares_within_0.3_eV_of_the_conduction_band_bottom_percent": {"Co 3d": 85, "Br 4p": 6, "Cl 3p": 4, "Ga 4s": 1, "Ga 4p": 1, "the rest": 4}, "shares_of_the_highest_filled_state_percent": {"Br 4p": 66, "Cl 3p": 23, "Co 3d": 10}, "shares_of_the_lowest_empty_state_percent": {"Co 3d": 86, "Br 4p": 6, "Cl 3p": 3, "Ga 4s": 1, "Ga 4p": 1, "the rest": 4}}, "ground_state": {"method": "r²SCAN+U+rVV10", "program": "our DFT code", "energy_above_hull_meV_per_atom": 50, "magnetic_order": "antiferromagnetic"}, "notes_on_the_results": {"notes": ["Part of Ga 4p lies far down, among the s bands, which pull its lower mark down to −15.4 eV, and can pull its centre too, which comes out at −7.60 eV, so neither is given as a value.", "Energies are from the valence-band top, and states are counted down to −12 eV, or −17 for Ga 4s, Ga 4p, Br 4p and Cl 3p. A shell may have gaps between its marks, so its centre is a mean and needn't be a level. Weight in a distant band can pull a mark far out, and the centre too.", "The remaining notes are on the crystal's structure and ground state.", "The crystal's relaxation began in space group C2/m with 14 atoms in the primitive cell, and didn't keep that symmetry.", "The electrons with a U may settle in several states, and this is the lowest that a search found in this cell."]}, "run_times": {"this_property": ["Our DFT code, r²SCAN+U+rVV10 single point with density of states (28 atoms, 36 k-points, 270-point k-mesh for the density of states, spin-polarised): 7.2 min on 16 vCPUs (Intel Xeon)."]}}